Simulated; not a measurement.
{"formula": "Pb2LuAl3O8", "space_group": "Pn-3m", "property": "electronic permittivity and Born charges", "method": {"name": "HSE06 perturbation theory, with the ions held, on the structure from r²SCAN", "program": "dft", "known_error": "In our tests of HSE06 on 19 crystals without moments, the electronic permittivity was typically 2% from the measured one, and at worst 35% too low."}, "notes": ["The indices and the reflectance, at normal incidence, hold well below the gap and above the vibrations, and the polarisability is by Clausius and Mossotti's relation.", "Tensors have x along a and y in the plane of a and b, and a Born tensor is that of the atom at its site's listed position, with a row for each direction of the field. An element's sites are numbered in the structure's order.", "The values leave out spin–orbit coupling.", "The remaining notes are on the crystal's structure and ground state.", "The gap in r²SCAN is typically 20 to 30% too narrow, by our tests.", "With spin–orbit coupling a gap in r²SCAN is usually too narrow, so it needn't be nearer the real one than the gap without."], "caution": "Some of these results are doubtful; see the notes after them.", "structure": {"origin_choice": 2, "cell": {"a": 9.404}, "sites": [["Pb", "8e", 0.3845, 0.3845, 0.3845], ["Lu", "4b", 0, 0, 0], ["Al", "12f", 0.5, 0.25, 0.75], ["O", "8e", 0.1363, 0.1363, 0.1363], ["O", "24k", 0.0901, 0.0901, 0.7654]], "relaxed_in": "r²SCAN", "starting_structure": "a measured one from the Crystallography Open Database"}, "values": {"electronic_permittivity": 3.52, "refractive_index": 1.88, "principal_refractive_indices": [1.877, 1.877, 1.877], "birefringence": 0.0, "reflectance_below_the_gap": 0.093, "electronic_polarisability_Å3_per_formula_unit": 22.7, "electronic_permittivity_tensor": [[3.52, 0, 0], [0, 3.52, 0], [0, 0, 3.52]], "born_charges_e": [{"site": "Pb", "mean": 2.74, "tensor": [[2.74, 0.46, 0.46], [0.46, 2.74, 0.46], [0.46, 0.46, 2.74]]}, {"site": "Lu", "mean": 3.9, "tensor": [[3.9, 0.4, 0.4], [0.4, 3.9, 0.4], [0.4, 0.4, 3.9]]}, {"site": "Al", "mean": 2.59, "tensor": [[1.91, 0, 0], [0, 2.93, 0.2], [0, 0.2, 2.93]]}, {"site": "O1", "mean": -2.52, "tensor": [[-2.52, -0.18, -0.18], [-0.18, -2.52, -0.18], [-0.18, -0.18, -2.52]]}, {"site": "O2", "mean": -2.02, "tensor": [[-2.02, 0.23, 0.06], [0.23, -2.02, 0.06], [0.13, 0.13, -2.02]]}]}, "ground_state": {"method": "r²SCAN", "program": "dft", "energy_above_hull_meV_per_atom": 54, "magnetic_order": "none"}, "notes_on_the_results": {"notes": ["The structure's stability wasn't tested in HSE06. In r²SCAN a vibration at Γ is imaginary, at 97i cm⁻¹.", "The remaining notes are on the crystal's structure and ground state.", "The ground state's band edges weren't searched for again with spin–orbit coupling, so its gap with that may be too wide."]}, "run_times": {"this_property": ["HSE06 single point (56 atoms, 4 k-points): 20 s on 16 vCPUs (Intel Xeon).", "HSE06 DFPT permittivity and Born charges with their ground state (56 atoms, 4 k-points, further k-points of its own for the field's response): 2.4 min on 32 vCPUs (Intel Xeon).", "Together these used 83 vCPU-minutes."]}}